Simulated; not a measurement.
{"formula": "RbPbF3", "space_group": "Pm-3m", "property": "Bader charges", "method": {"name": "r²SCAN, with Bader's analysis of the density", "program": "our DFT code", "known_error": "In our tests on over 100 crystals, our DFT code's and VASP's mean charges of an element differed by 0.01 e in the median, and by about 0.3 e at most, in perchlorates, where our DFT code's match a calculation with all the electrons."}, "notes": ["A Bader charge is not an oxidation state: in a salt it's usually smaller, and in an alloy it also counts how the atoms share the space.", "Our own script averages the atoms' charges, and gives any maximum of the density on a bond between two like atoms of a non-metal or metalloid to those atoms.", "The values leave out spin–orbit coupling.", "The remaining notes are on the crystal's structure and ground state.", "A real form can lie above another if it is made at high pressure or temperature. DFT can also misrank two forms, as r²SCAN puts rutile above anatase, and hcp Co above bcc.", "Without spin–orbit coupling, the gap in r²SCAN of a halide of Tl or Pb is typically about 10% too narrow.", "With spin–orbit coupling a gap in r²SCAN is usually too narrow, so it needn't be nearer the real one than the gap without."], "caution": "The crystal's structure or ground state is in some doubt; see the notes after the results.", "values": {"mean_charges_e": {"Rb": 0.92, "Pb": 1.58, "F": -0.83}, "mean_basin_volumes_Å3": {"Rb": 30.8, "Pb": 21.1, "F": 19.3}}, "structure": {"cell": {"a": 4.797}, "sites": [["Rb", "1a", 0, 0, 0], ["Pb", "1b", 0.5, 0.5, 0.5], ["F", "3c", 0, 0.5, 0.5]], "relaxed_in": "r²SCAN", "starting_structure": "a calculated one from the Materials Project"}, "ground_state": {"method": "r²SCAN", "program": "our DFT code", "energy_above_hull_meV_per_atom": 68, "magnetic_order": "none"}, "notes_on_the_results": {"notes": ["The remaining notes are on the crystal's structure and ground state.", "The crystal lies 68 meV per atom above another structure of this formula, one built by analogy with a form of CsSnF₃, in space group Pnma."]}, "run_times": {"this_property": ["Our DFT code, r²SCAN single point with Bader charges (5 atoms, 500 k-points): 4 s on 4 vCPUs (AMD EPYC)."]}}